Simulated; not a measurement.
{"formula": "Fr2HF", "space_group": "I4_1/amd", "property": "spin–orbit splittings at the band edges", "method": {"name": "r²SCAN with spin–orbit coupling", "program": "dft", "known_error": "In our tests on 11 semiconductors with no atom heavier than tellurium, r²SCAN's split-off energies were typically 5% under the measured ones (in Carrier and Wei, arXiv:cond-mat/0403409), while its gaps are usually too narrow, and its spin splittings have had only one test against measurement (Sakano et al., arXiv:1205.3005)."}, "notes": ["The bands, and so the gap, were made self-consistent with spin–orbit coupling, with no atom moved.", "The crystal has an inversion, which with time reversal keeps every level twofold, so no band's spins are split.", "Coordinates of k are in the reciprocal axes of the conventional cell.", "The remaining notes are on the crystal's structure and ground state.", "Nearly all the compounds of Fr from which the hull is built are copies of like elements' compounds, so a missing competing phase is likelier than usual.", "The gap in r²SCAN+rVV10 is typically 20 to 30% too narrow, by our tests."], "structure": {"origin_choice": 2, "cell": {"a": 6.214, "c": 12.467}, "sites": [["Fr", "8e", 0, 0.25, 0.1325], ["H", "4a", 0, 0.75, 0.125], ["F", "4b", 0, 0.25, 0.375]], "relaxed_in": "r²SCAN+rVV10", "starting_structure": "a guess, made by putting other elements into another crystal's structure, with its cell estimated from like compounds, by learned potentials and a fit to DFT's volumes"}, "values": {"r²SCAN_gap_without_the_coupling_eV": 2.99, "r²SCAN_gap_with_the_coupling_eV": 2.97, "valence_top_at": "near k = (0.5, 0.49, 0.5)", "conduction_bottom_at": "near k = (0.5, 0.49, 0)", "valence_spin_splitting_meV": 0, "valence_spin_splitting_coefficient_α_eV_Å": 0, "conduction_spin_splitting_meV": 0, "conduction_spin_splitting_coefficient_α_eV_Å": 0}, "ground_state": {"method": "r²SCAN+rVV10", "program": "dft", "energy_above_hull_meV_per_atom": 3, "magnetic_order": "none"}, "notes_on_the_results": {"notes": ["Without the coupling, neither edge is a threefold level that lies clear of the other bands, so no split-off energy is given."]}, "run_times": {"this_property": ["r²SCAN single point, 2 runs (8 atoms): 13 s (36 k-points) and 18 s (144 k-points) on 4 vCPUs (Intel Xeon).", "r²SCAN single point with band energies, 3 runs (8 atoms, 36 k-points): from 14 s (bands at 19 k-points) to 29 s (bands at 49 k-points) on 4 vCPUs (Intel Xeon), summing to 64 s.", "r²SCAN+SOC single point with band energies (8 atoms, 36 k-points, with a search for the band edges over many further k-points): 95 s on 16 vCPUs (Intel Xeon).", "Together these used 32 vCPU-minutes."]}}